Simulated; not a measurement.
{"material": "amorphous SiO₂/largely crystalline HfO₂ with an oxide layer of 75% Sr and 25% Ga", "family": "dipole layers between amorphous silica and largely crystalline hafnia", "design": {"dopant": "Sr", "codopant": "Ga", "share": 25}, "added_cations_1e14_per_cm2": {"Ga": 1.81, "Sr": 5.44}, "method": "Learned potentials made this structure. NEP89 quenched the two films, and PET-MAD relaxed them, and then, with every mass set to 25 u, melted the middle of the stack at 5000 K, held it at 3200 K for 4.5 ps, cooled it to 1400 K in 9 ps and then to 100 K, and relaxed it. r²SCAN at 500 eV (PAW, Γ point, dipole correction) then relaxed it for up to 12 steps, towards 0.12 eV/Å. Atoms tagged 0 stayed where the potentials put them, and those tagged 2 moved as one body. The undoped stacks' and crystalline oxides' values were calculated beforehand in the DFT code, with the same PAW files. A threshold shift is the vacuum step of a blank, which is the same stack with a layer of HfO₂, less this stack's.", "check_against_measurements": "This method missed its check: for six elements, differences between mean shifts were 0.32 V off, where 0.25 was allowed and predicting no change gives 0.44. That supports a large change's direction, and not its size. The other quantities are unchecked. No measured shift was compared for Ga. Measured with Sr alone, in other stacks: the most negative of five caps of unknown dose (Kirsch et al., Applied Physics Letters, 2008), whose shifts were 0.25 to 0.6 V in size (Sivasubramani et al., VLSI Symposium 2007).", "limits": "There is no silicon channel, gate metal or fixed charge, and the layer was put at the interface by hand. The potentials have no explicit long-range electrostatics. PET-MAD's energies favour large dipoles more than r²SCAN's do, so it probably exaggerates differences between layers. The slab's free faces can set its gap. The melt's height is fixed by an assumed volume for each oxide, which the added thickness mostly repeats.", "note": "This is one small glass. Its step scatters from glass to glass by 0.6 to 1.2 V, depending on the layer, so only the mean of many is a prediction. A state's shares are as the DFT code divides it among the atoms, and another division would give other shares.", "zero_of_the_shifts": "The blank only adds HfO₂ to HfO₂, which should shift nothing, yet its vacuum step lies 0.26 ± 0.05 V from that of the stack with no layer, for an unknown cause. So the zero of these shifts is unsure by about that much, and those from the blank were mostly more negative than the measured ones.", "threshold_shift_of_all_cells_V": {"mean": -0.777, "standard_error": 0.074, "cells": 128, "mean_from_the_stack_with_no_layer": -0.512}, "r2SCAN": {"vacuum_step_hafnia_less_silica_eV": -0.442, "slab_gap_eV": 3.659, "highest_filled_state_shares": {"O": 0.94, "Si": 0.01, "Hf": 0.01, "Ga": 0.02, "Sr": 0.02}, "lowest_empty_state_shares": {"O": 0.52, "Si": 0.46, "Hf": 0.0, "Ga": 0.0, "Sr": 0.01}, "threshold_shift_V": -1.108, "largest_force_left_eV_per_angstrom": 0.107, "dopants": {"Ga": {"effective_coordination_number": 3.95, "oxygen_bond_angstrom": 1.854, "share_of_its_oxygens_on_Si": 0.25, "share_of_its_oxygens_on_Hf": 0.5}, "Sr": {"effective_coordination_number": 4.8, "oxygen_bond_angstrom": 2.535, "share_of_its_oxygens_on_Si": 0.57, "share_of_its_oxygens_on_Hf": 0.35}}, "Si_O_Si_bridges": 44, "oxygens_on_one_Si": 8, "O_O_bonds": 0}, "structure_from_the_learned_potentials": {"cell_angstrom": [10.5, 10.5, 29.0], "elements": "O O Si O O O O O O O Si O O O Si Si O O Si Si O O Si Si O O Si O Si Si O Si Si Si Si Si O Si Si O Si O Si O O O O O Si O O O O O O Si O O O O O O O Si O O Si O O O O O Hf O O Hf O O O O O Hf Hf Hf O Hf O O O O Hf O O O Hf O O Hf Hf O O O O O O O Hf O O O Hf Hf Hf O O O O O O O O Hf O O O Hf Hf Hf O Hf O Hf O O Hf O O O O Hf Hf Hf O O O Ga Ga Sr Sr O O O Sr O Sr Sr O O O O Sr", "tags": "01011101001011010000100101111100011100000000010100001111011111011111100021121221221111222221221111221121121221112112212122112112122221121122122111111111111111111", "positions_angstrom": [[8.918, 8.432, 8.336], [4.948, 1.077, 10.826], [9.775, 1.052, 7.102], [0.353, 7.78, 10.272], [10.133, 3.448, 13.456], [6.945, 0.733, 14.544], [4.837, 8.443, 7.934], [7.73, 2.716, 17.31], [6.283, 1.078, 8.55], [0.777, 1.049, 6.515], [6.967, 8.546, 11.469], [5.702, 6.305, 5.506], [2.572, 0.6, 11.893], [4.957, 6.548, 9.913], [7.134, 6.383, 6.378], [3.348, 0.72, 10.499], [3.78, 4.45, 5.251], [2.109, 9.531, 5.39], [1.842, 8.138, 6.232], [5.511, 2.351, 7.904], [5.985, 4.874, 12.014], [2.535, 3.349, 7.205], [4.111, 5.93, 5.902], [10.158, 3.812, 9.896], [6.579, 3.515, 7.682], [9.322, 5.899, 13.64], [9.278, 1.002, 10.215], [3.571, 5.906, 11.888], [10.213, 4.927, 12.743], [9.462, 8.423, 9.936], [4.159, 5.885, 7.525], [8.142, 3.76, 7.404], [2.794, 3.078, 8.774], [2.681, 1.734, 13.13], [2.806, 4.879, 12.964], [10.189, 1.883, 14.008], [8.94, 2.442, 6.803], [2.239, 0.499, 6.088], [9.228, 8.556, 6.746], [8.087, 7.658, 5.976], [5.133, 6.892, 8.369], [8.111, 5.044, 6.379], [3.501, 2.99, 5.94], [4.367, 2.756, 8.973], [4.866, 2.257, 6.43], [9.981, 2.378, 10.7], [2.849, 6.98, 5.583], [7.663, 1.28, 10.606], [3.508, 9.333, 8.264], [3.264, 0.193, 7.37], [6.653, 6.576, 7.92], [2.259, 8.384, 7.801], [6.32, 9.445, 10.243], [1.283, 5.48, 12.889], [1.278, 1.501, 13.875], [8.142, 10.36, 13.844], [0.204, 7.961, 6.288], [1.281, 3.862, 9.314], [9.494, 9.964, 10.623], [5.856, 7.49, 12.1], [8.84, 9.272, 14.728], [2.827, 3.292, 12.514], [8.663, 4.085, 8.914], [6.322, 0.539, 10.069], [3.388, 9.706, 9.844], [9.971, 4.856, 11.127], [5.172, 6.097, 11.465], [2.433, 1.667, 9.571], [4.026, 1.39, 13.873], [9.102, 10.183, 6.493], [2.8, 1.732, 5.158], [9.939, 0.973, 8.722], [10.325, 8.077, 23.416], [4.996, 10.411, 20.259], [8.543, 5.298, 20.155], [6.824, 2.829, 23.418], [1.295, 8.186, 19.156], [1.578, 4.122, 23.79], [3.325, 1.354, 22.029], [5.043, 9.363, 18.179], [10.323, 9.328, 21.832], [3.325, 2.828, 23.416], [4.847, 1.024, 18.218], [10.298, 9.372, 19.725], [10.478, 2.757, 18.102], [8.332, 6.469, 18.358], [8.575, 1.683, 23.842], [3.325, 6.605, 22.03], [6.826, 6.604, 22.03], [8.573, 9.372, 23.79], [8.575, 5.492, 22.317], [8.584, 2.776, 19.89], [10.326, 6.606, 22.026], [1.574, 1.681, 23.84], [1.518, 1.427, 18.612], [6.728, 5.079, 18.099], [3.224, 2.408, 18.214], [10.364, 4.027, 19.723], [3.325, 8.078, 23.417], [5.074, 1.682, 23.842], [1.607, 0.052, 20.199], [3.465, 5.128, 14.393], [10.324, 1.355, 22.03], [7.264, 9.598, 12.646], [8.821, 8.312, 18.956], [5.075, 6.932, 23.842], [5.056, 6.33, 18.138], [6.824, 9.327, 21.834], [10.324, 4.079, 21.836], [8.572, 0.044, 20.207], [6.754, 9.37, 19.535], [8.733, 1.425, 18.417], [6.826, 8.077, 23.417], [2.915, 10.495, 17.977], [9.714, 1.833, 15.51], [5.071, 4.123, 23.791], [8.571, 4.124, 23.792], [1.774, 6.688, 16.436], [6.825, 1.355, 22.03], [6.975, 0.418, 18.278], [8.577, 6.931, 23.842], [5.075, 0.242, 22.317], [10.321, 5.543, 18.279], [5.293, 2.61, 19.56], [3.324, 4.078, 21.832], [3.43, 3.788, 19.704], [6.821, 3.889, 19.726], [1.574, 0.242, 22.315], [5.092, 5.135, 20.174], [5.074, 5.492, 22.318], [5.074, 9.372, 23.79], [8.573, 0.243, 22.317], [6.824, 4.077, 21.834], [3.588, 7.335, 19.115], [3.311, 9.242, 19.521], [1.573, 9.372, 23.788], [1.564, 2.781, 20.098], [6.536, 7.425, 19.032], [3.325, 9.326, 21.833], [10.325, 2.828, 23.418], [1.783, 6.388, 18.399], [1.574, 5.492, 22.318], [1.574, 6.932, 23.842], [1.618, 5.262, 20.165], [4.87, 6.853, 16.213], [3.234, 6.767, 15.273], [6.824, 2.177, 15.788], [6.01, 2.601, 12.829], [6.856, 5.977, 14.457], [2.891, 8.195, 14.186], [5.231, 1.496, 16.41], [9.199, 0.924, 13.105], [10.296, 7.619, 15.21], [8.469, 6.476, 16.419], [9.378, 4.108, 16.029], [4.548, 9.931, 15.198], [8.203, 7.761, 10.809], [7.019, 3.649, 14.744], [10.362, 0.167, 18.193], [3.376, 5.05, 18.124], [2.111, 8.057, 11.785]]}, "structure_after_r2SCAN": {"cell_angstrom": [10.5, 10.5, 29.0], "elements": "O O Si O O O O O O O Si O O O Si Si O O Si Si O O Si Si O O Si O Si Si O Si Si Si Si Si O Si Si O Si O Si O O O O O Si O O O O O O Si O O O O O O O Si O O Si O O O O O Hf O O Hf O O O O O Hf Hf Hf O Hf O O O O Hf O O O Hf O O Hf Hf O O O O O O O Hf O O O Hf Hf Hf O O O O O O O O Hf O O O Hf Hf Hf O Hf O Hf O O Hf O O O O Hf Hf Hf O O O Ga Ga Sr Sr O O O Sr O Sr Sr O O O O Sr", "tags": "01011101001011010000100101111100011100000000010100001111011111011111100021121221221111222221221111221121121221112112212122112112122221121122122111111111111111111", "positions_angstrom": [[8.918, 8.432, 8.336], [4.955, 1.072, 10.817], [9.775, 1.052, 7.102], [0.379, 7.781, 10.234], [10.185, 3.469, 13.385], [7.01, 0.826, 14.466], [4.837, 8.443, 7.934], [7.769, 2.844, 17.249], [6.283, 1.078, 8.55], [0.777, 1.049, 6.515], [6.993, 8.568, 11.456], [5.702, 6.305, 5.506], [2.579, 0.641, 11.889], [4.943, 6.568, 9.909], [7.134, 6.383, 6.378], [3.354, 0.729, 10.497], [3.78, 4.45, 5.251], [2.109, 9.531, 5.39], [1.842, 8.138, 6.232], [5.511, 2.351, 7.904], [6.009, 4.901, 11.973], [2.535, 3.349, 7.205], [4.111, 5.93, 5.902], [10.169, 3.821, 9.885], [6.579, 3.515, 7.682], [9.359, 5.922, 13.606], [9.29, 1.005, 10.221], [3.596, 5.934, 11.885], [10.245, 4.954, 12.703], [9.483, 8.426, 9.93], [4.159, 5.885, 7.525], [8.142, 3.76, 7.404], [2.794, 3.078, 8.774], [2.722, 1.772, 13.123], [2.828, 4.914, 12.957], [10.233, 1.924, 13.974], [8.94, 2.442, 6.803], [2.239, 0.499, 6.088], [9.228, 8.556, 6.746], [8.087, 7.658, 5.976], [5.133, 6.892, 8.369], [8.111, 5.044, 6.379], [3.501, 2.99, 5.94], [4.367, 2.756, 8.973], [4.866, 2.257, 6.43], [9.987, 2.391, 10.685], [2.849, 6.98, 5.583], [7.674, 1.281, 10.599], [3.508, 9.333, 8.264], [3.264, 0.193, 7.37], [6.653, 6.576, 7.92], [2.259, 8.384, 7.801], [6.346, 9.446, 10.22], [1.309, 5.515, 12.842], [1.329, 1.548, 13.896], [8.186, 10.411, 13.798], [0.204, 7.961, 6.288], [1.286, 3.867, 9.3], [9.512, 9.964, 10.609], [5.877, 7.524, 12.085], [8.843, 9.304, 14.688], [2.855, 3.331, 12.499], [8.663, 4.085, 8.914], [6.332, 0.539, 10.068], [3.386, 9.715, 9.839], [9.982, 4.885, 11.092], [5.19, 6.132, 11.461], [2.433, 1.666, 9.561], [4.084, 1.427, 13.825], [9.102, 10.183, 6.493], [2.8, 1.732, 5.158], [9.939, 0.973, 8.722], [10.372, 8.215, 23.337], [5.05, 10.562, 20.175], [8.594, 5.444, 20.073], [6.871, 2.968, 23.34], [1.355, 8.33, 19.093], [1.624, 4.261, 23.712], [3.371, 1.492, 21.95], [5.087, 9.495, 18.105], [10.37, 9.467, 21.754], [3.372, 2.966, 23.338], [4.893, 1.165, 18.153], [10.352, 9.51, 19.647], [10.513, 2.902, 18.029], [8.389, 6.607, 18.289], [8.622, 1.822, 23.764], [3.371, 6.743, 21.952], [6.873, 6.742, 21.952], [8.62, 9.511, 23.712], [8.622, 5.63, 22.239], [8.627, 2.917, 19.822], [10.372, 6.745, 21.948], [1.62, 1.82, 23.762], [1.567, 1.571, 18.532], [6.79, 5.217, 18.032], [3.276, 2.553, 18.136], [10.412, 4.168, 19.648], [3.372, 8.216, 23.339], [5.121, 1.82, 23.763], [1.65, 0.201, 20.12], [3.463, 5.171, 14.392], [10.371, 1.494, 21.951], [7.294, 9.648, 12.604], [8.886, 8.452, 18.854], [5.122, 7.07, 23.764], [5.117, 6.457, 18.079], [6.871, 9.466, 21.755], [10.371, 4.217, 21.757], [8.623, 0.18, 20.125], [6.801, 9.507, 19.463], [8.778, 1.556, 18.362], [6.873, 8.215, 23.339], [2.964, 10.636, 17.916], [9.712, 1.906, 15.459], [5.117, 4.261, 23.712], [8.618, 4.262, 23.714], [1.83, 6.83, 16.369], [6.872, 1.493, 21.952], [7.024, 0.547, 18.204], [8.624, 7.07, 23.764], [5.121, 0.38, 22.239], [10.378, 5.678, 18.199], [5.346, 2.762, 19.478], [3.371, 4.216, 21.754], [3.481, 3.928, 19.624], [6.872, 4.03, 19.662], [1.62, 0.38, 22.236], [5.14, 5.285, 20.086], [5.121, 5.63, 22.24], [5.121, 9.51, 23.712], [8.62, 0.381, 22.239], [6.871, 4.215, 21.756], [3.641, 7.478, 19.032], [3.358, 9.379, 19.454], [1.62, 9.511, 23.71], [1.609, 2.925, 20.012], [6.597, 7.574, 18.944], [3.372, 9.465, 21.755], [10.372, 2.966, 23.34], [1.841, 6.534, 18.34], [1.621, 5.631, 22.24], [1.62, 7.07, 23.764], [1.669, 5.405, 20.086], [4.942, 6.966, 16.137], [3.299, 6.846, 15.226], [6.885, 2.267, 15.738], [6.057, 2.646, 12.794], [6.899, 6.048, 14.44], [3.002, 8.247, 14.097], [5.289, 1.584, 16.33], [9.287, 0.929, 13.058], [10.327, 7.662, 15.139], [8.512, 6.564, 16.344], [9.448, 4.197, 15.995], [4.648, 9.967, 15.17], [8.229, 7.771, 10.811], [7.078, 3.72, 14.672], [10.413, 0.307, 18.123], [3.425, 5.188, 18.049], [2.133, 8.078, 11.778]]}, "run_times": ["melt and quench of 2 cells with the learned potential PET-MAD, 64 runs (161 atoms): 2,079 to 7,228 s each on 4 vCPUs (AMD EPYC, Intel Xeon).", "r²SCAN relaxation, 128 runs (161 atoms): 100 to 903 s each on 16 vCPUs (AMD EPYC, Intel Xeon).", "HSE06 single point, 4 runs (161 atoms): 386 to 603 s each on 16 vCPUs (AMD EPYC)."]}